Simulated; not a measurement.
{"formula": "Ba2SiO4", "space_group": "Pnma", "property": "relaxed structure and ground state", "method": {"name": "vdW-DF2", "program": "VASP 6.6.1", "in_general": "The crystal is relaxed with density functional theory in VASP, a plane-wave PAW code, using vdW-DF2, a nonlocal van der Waals functional, with spin. DFT starts from a learned potential's guess (PET-MAD or PET-OMat) where that lies near the starting structure, and from the starting structure too where the guess goes far. A few collinear magnetic orders are tried wherever a moment survives, and the relaxation keeps the starting symmetry unless such an order lowers it. All this is at 0 K, for perfectly ordered crystals, without zero-point energy, spin–orbit coupling or a Hubbard U. VASP gives the energies, forces and stresses, and our own optimiser moves the atoms and the cell, with the stress corrected for the finite cutoff."}, "structure": {"cell": {"a": 7.658, "b": 5.966, "c": 10.5}, "sites": [["Ba", "4c", 0.004, 0.25, 0.1969], ["Ba", "4c", 0.3359, 0.25, 0.9179], ["Si", "4c", 0.2742, 0.25, 0.5808], ["O", "4c", 0.191, 0.25, 0.4329], ["O", "4c", 0.49, 0.25, 0.5797], ["O", "8d", 0.1988, 0.0215, 0.6524]], "relaxed_in": "vdW-DF2", "starting_structure": "a calculated one from the Materials Project", "before_relaxation": {"space_group": "Pnma", "cell": {"a": 7.559, "b": 5.828, "c": 10.284}, "sites": [["Ba", "4c", 0.0081, 0.25, 0.1937], ["Ba", "4c", 0.3398, 0.25, 0.9149], ["Si", "4c", 0.2717, 0.25, 0.5801], ["O", "4c", 0.1927, 0.25, 0.4303], ["O", "4c", 0.4873, 0.25, 0.5839], ["O", "8d", 0.1935, 0.0198, 0.6509]]}}, "values": {"volume_Å3_per_atom": 17.13, "density_g_per_cm3": 5.08, "formation_energy_eV_per_atom": -3.259, "band_gap_eV": 4.57, "least_direct_gap_eV": 4.57, "magnetic_order": "none"}, "notes_on_the_results": {"notes": ["Relaxed Ba₂SiO₄: space group Pnma, 28 atoms in the primitive cell, 17.13 Å³ per atom, 5.08 g/cm³", "Neighbours: Ba1 has 9 O at 2.75 to 3.23 Å. Ba2 has 10 O at 2.65 to 3.28 Å [1 more O at 3.74 Å]. Si has 4 O (1 at 1.65, 2 at 1.66 and 1 at 1.68 Å) [SiO₄ tetrahedron]. O1 has 1 Si at 1.68 Å and 5 Ba at 2.76 to 3.14 Å. O2 has 1 Si at 1.65 Å and 4 Ba (1 at 2.65, 1 at 2.91 and 2 at 3.23 Å). O3 has 1 Si at 1.66 Å and 5 Ba at 2.75 to 3.28 Å. The shortest Ba–Si distance is 3.36 Å and Ba–Ba 3.88 Å.", "Formation energy: −3.259 eV per atom, from bcc Ba (space group Im-3m), Si (space group Fd-3m) and O₂ molecules.", "Magnetism: no moments survive from a start with parallel spins.", "Band gap (vdW-DF2): 4.57 eV, direct, at Γ."]}, "run_times": {"this_calculation": ["VASP, vdW-DF2 single point, 2 runs (28 atoms): 99 s (12 k-points, spin-polarised, light settings) and 4.1 min (54 k-points) on 32 vCPUs (Intel Xeon).", "The learned potential PET-OMat, finite-difference Hessian to precondition DFT's relaxation (28 atoms): 14 s on 4 vCPUs (Intel Xeon).", "VASP, vdW-DF2 relaxation (28 atoms, 12 k-points, 5 steps): 4.4 min on 32 vCPUs (Intel Xeon).", "VASP, vdW-DF2 single point with band energies (28 atoms, 24 k-points, bands at 61 k-points): 7.6 min on 32 vCPUs (Intel Xeon).", "Together these used 9.4 vCPU-hours."]}}